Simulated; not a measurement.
{"formula": "InAsS3", "space_group": "Cmc2_1", "property": "orbital make-up of the electronic states", "method": {"name": "r²SCAN+rVV10, with Löwdin's projections of the states", "program": "our DFT code", "known_error": "In our tests on 61 crystals, our DFT code and VASP agreed within 0.05 eV on a centre and 1 point on a share nine times in ten, but another choice of orbitals often changes a share by 10 to 60% of itself, and typically moves a centre by 0.1 eV, or by 0.3 for an early metal's d and 0.7 for a metal's p."}, "notes": ["Our DFT code projects the states on free atoms' orbitals, made orthogonal by Löwdin's method, and our own script averages over energy, so counts and shares are approximate.", "A shell's centre is the mean energy of the middle 80% of its filled states, over all its element's atoms, and its marks are the means around their 10% and 90% points. Its count includes its share of the bonds, so a formally empty shell has one too.", "Energies are from the valence-band top, and states are counted down to −17 eV. A shell may have gaps between its marks, so its centre is a mean and needn't be a level. Weight in a distant band can pull a mark far out, and the centre too.", "The shares of the highest filled and the lowest empty state are means over any states that are degenerate with them. Those within 0.3 eV can differ, since a flatter band nearby can outweigh that state.", "The rest of the states lies in shells that aren't named, such as most elements' outer s, or in no orbital, as between the atoms.", "These states are calculated without spin–orbit coupling, which would split In 5p.", "The remaining notes are on the crystal's structure and ground state.", "The gap in r²SCAN+rVV10 is typically 20 to 30% too narrow, by our tests."], "structure": {"cell": {"a": 3.692, "b": 18.704, "c": 6.313}, "sites": [["In", "4a", 0, 0.164, 0], ["As", "4a", 0, 0.3546, 0.001], ["S", "4a", 0, 0.0803, 0.3419], ["S", "4a", 0, 0.2505, 0.6501], ["S", "4a", 0, 0.4137, 0.3225]], "relaxed_in": "r²SCAN+rVV10", "starting_structure": "a calculated one from the Alexandria database"}, "values": {"filled_shells": {"In 5s": {"electrons_per_atom": 0.9, "centre_eV": -6.46, "lower_mark_eV": -13.3, "upper_mark_eV": -3.3}, "In 5p": {"electrons_per_atom": 1.6, "centre_eV": null, "lower_mark_eV": null, "upper_mark_eV": -2.0}, "As 4s": {"electrons_per_atom": 1.9, "centre_eV": -10.01, "lower_mark_eV": -15.0, "upper_mark_eV": -1.1}, "As 4p": {"electrons_per_atom": 2.6, "centre_eV": null, "lower_mark_eV": null, "upper_mark_eV": -2.1}, "S 3p": {"electrons_per_atom": 4.5, "centre_eV": -2.92, "lower_mark_eV": -6.2, "upper_mark_eV": -1.0}}, "shares_within_0.3_eV_of_the_valence_band_top_percent": {"S 3p": 72, "As 4s": 18, "As 4p": 5, "In 5p": 2, "In 5s": 1, "the rest": 3}, "shares_within_0.3_eV_of_the_conduction_band_bottom_percent": {"As 4p": 48, "S 3p": 24, "In 5s": 7, "In 5p": 3, "the rest": 17}, "shares_of_the_highest_filled_state_percent": {"S 3p": 73, "As 4s": 20, "As 4p": 4, "In 5p": 1, "the rest": 2}, "shares_of_the_lowest_empty_state_percent": {"As 4p": 48, "S 3p": 22, "In 5s": 7, "In 5p": 4, "the rest": 19}}, "ground_state": {"method": "r²SCAN+rVV10", "program": "our DFT code", "energy_above_hull_meV_per_atom": 40, "magnetic_order": "none"}, "notes_on_the_results": {"notes": ["Part of In 5p lies far down, among the s bands, which pull its lower mark down to −14.3 eV, and can pull its centre too, which comes out at −6.91 eV, so neither is given as a value.", "Part of As 4p lies far down, among the s bands, which pull its lower mark down to −12.6 eV, and can pull its centre too, which comes out at −5.09 eV, so neither is given as a value."]}, "run_times": {"this_property": ["Our DFT code, r²SCAN+rVV10 single point with density of states (10 atoms, 196 k-points, 2,025-point k-mesh for the density of states): 39 s on 16 vCPUs (AMD EPYC)."]}}